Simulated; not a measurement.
{"formula": "In3Te4", "space_group": "C2/m", "property": "electric field gradients and quadrupole couplings", "method": {"name": "r²SCAN+rVV10", "program": "dft", "known_error": "In our tests on 74 crystals, 83 quadrupole couplings of various elements lay typically 10% from the measured ones, and within 25% four times in five, though small ones can be far off."}, "notes": ["The gradients are for atoms at rest. Vzz is the tensor's principal value of largest size. A coupling is the size of eQVzz/h, for the isotope's tabulated quadrupole moment Q (Stone, IAEA, INDC(NDS)-0833, 2021). A site's number counts its element's sites in the structure's order.", "Spin–orbit coupling is left out, which can move the gradients at and beside In and Te. In our tests it moved some heavy elements' by next to nothing, and Bi's in Bi₂Se₃ by over half."], "caution": "Some of these results are doubtful; see the notes after them.", "values": {"sites": {"In1": {"Vzz_1e21_V_per_m2": 6.07, "asymmetry": 0.3, "Vzz_axis": "towards a neighbouring Te", "isotope": "115In", "quadrupole_coupling_size_MHz": 113, "highest_NQR_line_MHz": 18.7}, "In2": {"Vzz_1e21_V_per_m2": -1.93, "asymmetry": 0.5, "Vzz_axis": "towards a neighbouring Te", "isotope": "115In", "quadrupole_coupling_size_MHz": 36.1, "highest_NQR_line_MHz": 5.89}, "Te1": {"Vzz_1e21_V_per_m2": 6.95, "asymmetry": 0.22}, "Te2": {"Vzz_1e21_V_per_m2": -15.0, "asymmetry": 0.6}}}, "structure": {"cell": {"a": 15.374, "b": 4.242, "c": 7.369, "beta": 113.42}, "sites": [["In", "2a", 0, 0, 0], ["In", "4i", 0.2661, 0, 0.2929], ["Te", "4i", 0.1181, 0, 0.4556], ["Te", "4i", 0.3635, 0, 0.0139]], "relaxed_in": "r²SCAN+rVV10", "starting_structure": "a calculated one from the Alexandria database"}, "ground_state": {"method": "r²SCAN+rVV10", "program": "dft", "energy_above_hull_meV_per_atom": 63, "magnetic_order": "none"}, "notes_on_the_results": {"notes": ["By Löwdin's projections, In1's p orbital along the axis of Vzz holds 0.52 electrons, and the two across it 0.56 each on average; In2's p orbital along the axis of Vzz holds 0.59 electrons, and the two across it 0.57 each on average. These counts move charge from anions to cations, so they compare only between sites with like neighbours, and to about 0.03 electron. In our tests an imbalance of under 0.2 electron followed the gradient poorly.", "At Te1 and Te2, a coarser mesh of k-points may change the gradient by up to a quarter, or by 0.04 × 10²¹ V/m² where it is small.", "The remaining notes are on the crystal's structure and ground state.", "Another structure of this formula, one from the Materials Project in space group R-3m, lies 39 meV per atom below the crystal."]}, "run_times": {"this_property": ["r²SCAN+rVV10 single point with electric field gradients, 2 runs (7 atoms): 20 s (972 k-points) and 29 s (1,980 k-points) on 16 vCPUs (AMD EPYC).", "r²SCAN+rVV10 single point (7 atoms, 432 k-points): 15 s on 16 vCPUs (AMD EPYC).", "Together these used 17 vCPU-minutes."]}}